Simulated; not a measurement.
{"material": "amorphous SiO₂/largely crystalline HfO₂ with an oxide layer of 75% Sr and 25% Ti", "family": "dipole layers between amorphous silica and largely crystalline hafnia", "design": {"dopant": "Ti", "codopant": "Sr", "share": 75}, "added_cations_1e14_per_cm2": {"Sr": 5.44, "Ti": 1.81}, "method": "Learned potentials made this structure. NEP89 quenched the two films, and PET-MAD relaxed them, and then, with every mass set to 25 u, melted the middle of the stack at 5000 K, held it at 3200 K for 4.5 ps, cooled it to 1400 K in 9 ps and then to 100 K, and relaxed it. r²SCAN at 500 eV (PAW, Γ point, dipole correction) then relaxed it for up to 12 steps, towards 0.12 eV/Å. Atoms tagged 0 stayed where the potentials put them, and those tagged 2 moved as one body. The undoped stacks' and crystalline oxides' values were calculated beforehand in the DFT code, with the same PAW files. A threshold shift is the vacuum step of a blank, which is the same stack with a layer of HfO₂, less this stack's.", "check_against_measurements": "This method missed its check: for six elements, differences between mean shifts were 0.32 V off, where 0.25 was allowed and predicting no change gives 0.44. That supports a large change's direction, and not its size. The other quantities are unchecked. Measured with Sr alone, in other stacks: the most negative of five caps of unknown dose (Kirsch et al., Applied Physics Letters, 2008), whose shifts were 0.25 to 0.6 V in size (Sivasubramani et al., VLSI Symposium 2007). Measured with Ti alone, in other stacks: about +0.25 V for 1 nm of its oxide (Maeng et al., Applied Physics Letters 96, 082905, 2010).", "limits": "There is no silicon channel, gate metal or fixed charge, and the layer was put at the interface by hand. The potentials have no explicit long-range electrostatics. PET-MAD's energies favour large dipoles more than r²SCAN's do, so it probably exaggerates differences between layers. The slab's free faces can set its gap. The melt's height is fixed by an assumed volume for each oxide, which the added thickness mostly repeats.", "note": "This is one small glass. Its step scatters from glass to glass by 0.6 to 1.2 V, depending on the layer, so only the mean of many is a prediction. A state's shares are as the DFT code divides it among the atoms, and another division would give other shares.", "zero_of_the_shifts": "The blank only adds HfO₂ to HfO₂, which should shift nothing, yet its vacuum step lies 0.26 ± 0.05 V from that of the stack with no layer, for an unknown cause. So the zero of these shifts is unsure by about that much, and those from the blank were mostly more negative than the measured ones.", "threshold_shift_of_all_cells_V": {"mean": -0.927, "standard_error": 0.08, "cells": 128, "mean_from_the_stack_with_no_layer": -0.662}, "r2SCAN": {"vacuum_step_hafnia_less_silica_eV": -1.996, "slab_gap_eV": 3.155, "highest_filled_state_shares": {"O": 0.96, "Si": 0.03, "Hf": 0.0, "Ti": 0.0, "Sr": 0.02}, "lowest_empty_state_shares": {"O": 0.25, "Si": 0.0, "Hf": 0.04, "Ti": 0.69, "Sr": 0.02}, "threshold_shift_V": 0.573, "largest_force_left_eV_per_angstrom": 0.11, "dopants": {"Sr": {"effective_coordination_number": 5.06, "oxygen_bond_angstrom": 2.49, "share_of_its_oxygens_on_Si": 0.65, "share_of_its_oxygens_on_Hf": 0.3}, "Ti": {"effective_coordination_number": 3.86, "oxygen_bond_angstrom": 1.819, "share_of_its_oxygens_on_Si": 0.12, "share_of_its_oxygens_on_Hf": 0.62}}, "Si_O_Si_bridges": 43, "oxygens_on_one_Si": 10, "O_O_bonds": 0}, "structure_from_the_learned_potentials": {"cell_angstrom": [10.5, 10.5, 29.0], "elements": "O O Si O O O O O O Si Si O Si Si Si O O O Si O O O Si O O O Si Si O O Si O O O Si O Si O O Si O O O O O Si O Si O Si Si O O Si Si Si O O O O O Si O O O O Si Si O O O O Hf Hf O Hf O O Hf O Hf O O Hf Hf O Hf O Hf O O O O O O Hf O O O O O Hf O Hf O O Hf Hf O O Hf O O O O O O O O O Hf O O O O Hf O O Hf Hf Hf O O Hf O Hf Hf O O O O O Hf O Ti O O O O O Sr Sr Sr Ti O O Sr O Sr Sr O O", "tags": "100001000111110101000100000111101001000111011101100111001001000100101010111212121111222121222211111122111121212122212122121122121111222222221122111111111111111111", "positions_angstrom": [[5.27, 4.045, 10.129], [2.27, 1.735, 8.351], [4.449, 5.534, 6.154], [8.019, 7.15, 5.161], [8.524, 3.012, 6.386], [1.994, 8.896, 12.663], [5.318, 6.712, 5.413], [0.569, 9.319, 8.601], [6.514, 10.289, 7.651], [3.006, 0.825, 9.511], [3.48, 9.386, 13.066], [5.851, 8.622, 9.72], [0.548, 0.759, 11.337], [0.761, 8.317, 11.741], [6.81, 8.898, 8.469], [9.934, 1.006, 16.415], [5.598, 1.404, 5.788], [8.332, 9.04, 9.086], [6.651, 0.181, 6.053], [6.735, 7.722, 7.359], [9.37, 0.597, 7.805], [3.647, 3.284, 12.068], [8.494, 4.187, 7.498], [1.124, 5.967, 8.277], [9.398, 8.479, 6.852], [2.342, 7.92, 7.13], [1.857, 1.486, 6.764], [9.724, 3.427, 10.142], [4.346, 1.528, 10.095], [1.534, 4.319, 13.098], [6.867, 5.957, 15.225], [7.057, 4.287, 8.199], [5.912, 7.425, 12.128], [2.818, 5.676, 6.06], [5.484, 4.293, 8.543], [10.491, 9.691, 11.197], [4.62, 2.615, 6.286], [8.17, 0.663, 5.617], [8.886, 5.684, 7.082], [5.808, 8.916, 11.32], [10.276, 7.431, 12.619], [4.186, 8.107, 13.939], [1.88, 10.378, 6.532], [4.315, 9.441, 11.668], [10.351, 1.9, 10.355], [1.224, 5.832, 9.893], [4.791, 5.529, 7.749], [2.723, 4.638, 12.082], [6.992, 9.814, 11.877], [1.972, 9.331, 7.765], [1.638, 6.504, 6.81], [8.554, 3.53, 11.209], [2.084, 0.709, 10.839], [4.809, 6.784, 13.173], [9.27, 1.555, 6.482], [6.573, 7.714, 5.739], [2.488, 5.018, 10.497], [0.367, 1.914, 6.205], [4.869, 4.063, 5.554], [5.912, 2.274, 12.176], [4.868, 2.918, 7.888], [9.285, 6.987, 6.2], [3.149, 9.836, 8.757], [5.536, 5.844, 14.259], [9.59, 3.572, 8.526], [6.321, 9.27, 5.267], [4.866, 2.744, 11.075], [9.541, 9.507, 8.108], [1.241, 7.34, 10.506], [3.066, 2.214, 5.966], [0.022, 4.872, 10.458], [0.346, 6.641, 5.808], [4.853, 4.247, 19.704], [8.39, 4.404, 19.675], [10.115, 0.454, 20.087], [3.142, 0.711, 22.302], [6.576, 0.43, 20.144], [8.392, 9.803, 21.823], [4.851, 9.615, 19.676], [6.64, 7.398, 23.836], [10.245, 1.727, 18.416], [4.753, 5.674, 18.248], [6.734, 1.729, 16.224], [6.489, 1.72, 18.408], [10.141, 5.958, 22.313], [3.138, 4.584, 23.786], [8.395, 3.294, 23.409], [4.903, 2.928, 18.125], [4.893, 8.546, 23.407], [6.6, 5.678, 20.121], [1.393, 7.075, 22.02], [4.89, 1.829, 22.016], [4.892, 7.077, 22.018], [3.14, 9.835, 23.77], [8.183, 0.406, 18.209], [8.45, 9.561, 19.744], [8.496, 3.028, 17.892], [10.136, 8.395, 20.045], [1.438, 0.483, 18.247], [8.418, 5.965, 18.279], [10.14, 7.397, 23.836], [3.142, 5.958, 22.313], [3.21, 0.404, 20.121], [1.35, 4.281, 19.676], [6.892, 4.504, 15.97], [6.718, 3.179, 19.833], [6.641, 5.961, 22.31], [3.082, 1.838, 18.065], [10.146, 2.144, 23.829], [1.245, 2.993, 18.005], [8.392, 8.548, 23.408], [3.068, 3.19, 19.771], [8.397, 4.553, 21.83], [1.396, 1.828, 22.011], [1.387, 9.8, 21.822], [1.38, 5.738, 18.233], [6.644, 9.84, 23.779], [6.782, 8.425, 19.532], [4.897, 9.801, 21.824], [10.146, 4.587, 23.787], [1.476, 9.623, 19.716], [3.142, 2.141, 23.836], [8.989, 3.054, 14.589], [10.145, 5.707, 20.175], [4.887, 4.551, 21.83], [4.891, 3.294, 23.411], [4.9, 0.372, 18.058], [6.642, 4.587, 23.781], [3.094, 6.979, 18.669], [6.442, 6.834, 18.327], [10.248, 7.033, 18.578], [3.111, 5.676, 20.212], [8.39, 7.077, 22.019], [10.144, 0.709, 22.303], [6.642, 2.147, 23.832], [1.392, 8.544, 23.407], [6.642, 0.712, 22.304], [3.144, 7.395, 23.839], [10.141, 9.838, 23.778], [8.393, 1.828, 22.016], [3.166, 8.392, 20.088], [10.067, 3.193, 19.898], [1.394, 3.293, 23.409], [1.392, 4.549, 21.828], [8.793, 10.098, 16.605], [1.474, 8.204, 18.193], [3.733, 0.116, 14.05], [0.176, 1.162, 12.832], [3.633, 5.916, 12.558], [8.15, 6.261, 14.354], [4.669, 2.416, 14.375], [8.28, 8.385, 13.281], [9.689, 5.037, 12.922], [7.983, 3.044, 16.037], [3.065, 2.037, 16.155], [9.137, 8.61, 17.683], [0.992, 2.214, 14.744], [4.7, 8.197, 18.068], [8.118, 1.515, 12.389], [5.231, 9.456, 15.89], [7.744, 9.725, 15.27], [6.55, 7.125, 16.326]]}, "structure_after_r2SCAN": {"cell_angstrom": [10.5, 10.5, 29.0], "elements": "O O Si O O O O O O Si Si O Si Si Si O O O Si O O O Si O O O Si Si O O Si O O O Si O Si O O Si O O O O O Si O Si O Si Si O O Si Si Si O O O O O Si O O O O Si Si O O O O Hf Hf O Hf O O Hf O Hf O O Hf Hf O Hf O Hf O O O O O O Hf O O O O O Hf O Hf O O Hf Hf O O Hf O O O O O O O O O Hf O O O O Hf O O Hf Hf Hf O O Hf O Hf Hf O O O O O Hf O Ti O O O O O Sr Sr Sr Ti O O Sr O Sr Sr O O", "tags": "100001000111110101000100000111101001000111011101100111001001000100101010111212121111222121222211111122111121212122212122121122121111222222221122111111111111111111", "positions_angstrom": [[5.244, 4.073, 10.128], [2.27, 1.735, 8.351], [4.449, 5.534, 6.154], [8.019, 7.15, 5.161], [8.524, 3.012, 6.386], [1.901, 8.947, 12.653], [5.318, 6.712, 5.413], [0.569, 9.319, 8.601], [6.514, 10.289, 7.651], [2.987, 0.82, 9.513], [3.403, 9.423, 12.985], [5.802, 8.614, 9.671], [0.512, 0.797, 11.326], [0.694, 8.365, 11.709], [6.81, 8.898, 8.469], [9.685, 1.243, 16.22], [5.598, 1.404, 5.788], [8.33, 9.033, 9.089], [6.651, 0.181, 6.053], [6.735, 7.722, 7.359], [9.37, 0.597, 7.805], [3.571, 3.32, 12.03], [8.494, 4.187, 7.498], [1.124, 5.967, 8.277], [9.398, 8.479, 6.852], [2.342, 7.92, 7.13], [1.857, 1.486, 6.764], [9.699, 3.471, 10.137], [4.316, 1.542, 10.102], [1.432, 4.376, 13.025], [6.737, 6.064, 15.093], [7.057, 4.287, 8.199], [5.83, 7.466, 12.06], [2.818, 5.676, 6.06], [5.484, 4.293, 8.543], [10.427, 9.739, 11.162], [4.62, 2.615, 6.286], [8.17, 0.663, 5.617], [8.886, 5.684, 7.082], [5.714, 8.949, 11.25], [10.197, 7.492, 12.583], [4.095, 8.134, 13.854], [1.88, 10.378, 6.532], [4.208, 9.444, 11.572], [10.358, 1.97, 10.366], [1.175, 5.87, 9.882], [4.791, 5.529, 7.749], [2.64, 4.666, 12.023], [6.876, 9.879, 11.792], [1.972, 9.331, 7.765], [1.638, 6.504, 6.81], [8.498, 3.564, 11.165], [2.05, 0.713, 10.835], [4.708, 6.82, 13.072], [9.27, 1.555, 6.482], [6.573, 7.714, 5.739], [2.414, 4.996, 10.437], [0.367, 1.914, 6.205], [4.869, 4.063, 5.554], [5.847, 2.34, 12.184], [4.868, 2.918, 7.888], [9.285, 6.987, 6.2], [3.149, 9.836, 8.757], [5.43, 5.836, 14.123], [9.59, 3.572, 8.526], [6.321, 9.27, 5.267], [4.813, 2.779, 11.06], [9.541, 9.507, 8.108], [1.213, 7.37, 10.506], [3.066, 2.214, 5.966], [-0.063, 4.954, 10.437], [0.346, 6.641, 5.808], [4.609, 4.395, 19.461], [8.156, 4.547, 19.44], [9.857, 0.589, 19.856], [2.887, 0.842, 22.056], [6.329, 0.577, 19.909], [8.136, 9.934, 21.577], [4.612, 9.751, 19.437], [6.385, 7.529, 23.591], [10.017, 1.892, 18.223], [4.508, 5.811, 18.003], [6.525, 1.887, 16.022], [6.251, 1.87, 18.188], [9.886, 6.09, 22.067], [2.882, 4.716, 23.541], [8.14, 3.425, 23.164], [4.66, 3.068, 17.909], [4.638, 8.677, 23.161], [6.346, 5.821, 19.884], [1.138, 7.206, 21.775], [4.635, 1.961, 21.77], [4.637, 7.208, 21.773], [2.884, 9.966, 23.524], [7.93, 0.541, 17.967], [8.212, 9.698, 19.5], [8.287, 3.172, 17.718], [9.884, 8.525, 19.812], [1.182, 0.625, 18.024], [8.176, 6.123, 18.06], [9.885, 7.528, 23.59], [2.886, 6.089, 22.067], [2.964, 0.547, 19.87], [1.113, 4.442, 19.433], [6.782, 4.662, 15.923], [6.48, 3.332, 19.603], [6.386, 6.092, 22.064], [2.846, 1.964, 17.881], [9.89, 2.276, 23.584], [1.011, 3.146, 17.779], [8.136, 8.68, 23.162], [2.824, 3.338, 19.552], [8.141, 4.684, 21.584], [1.14, 1.96, 21.765], [1.132, 9.932, 21.577], [1.131, 5.885, 17.977], [6.389, 9.972, 23.533], [6.543, 8.575, 19.292], [4.642, 9.933, 21.578], [9.891, 4.718, 23.542], [1.221, 9.75, 19.472], [2.886, 2.272, 23.591], [8.818, 3.219, 14.412], [9.909, 5.854, 19.93], [4.632, 4.682, 21.585], [4.636, 3.425, 23.166], [4.676, 0.512, 17.832], [6.387, 4.719, 23.535], [2.846, 7.128, 18.41], [6.195, 6.972, 18.106], [10.003, 7.177, 18.329], [2.854, 5.828, 19.961], [8.135, 7.209, 21.773], [9.888, 0.841, 22.058], [6.386, 2.278, 23.587], [1.137, 8.676, 23.162], [6.386, 0.843, 22.059], [2.889, 7.526, 23.593], [9.886, 9.97, 23.532], [8.138, 1.96, 21.771], [2.916, 8.531, 19.838], [9.844, 3.343, 19.702], [1.139, 3.425, 23.163], [1.137, 4.681, 21.582], [8.614, 10.271, 16.379], [1.224, 8.358, 17.951], [3.702, 0.159, 13.945], [0.118, 1.185, 12.82], [3.516, 5.974, 12.461], [8.035, 6.367, 14.251], [4.568, 2.487, 14.307], [8.196, 8.467, 13.15], [9.568, 5.131, 12.826], [7.823, 3.164, 15.857], [2.862, 2.143, 15.979], [8.924, 8.776, 17.449], [0.836, 2.433, 14.646], [4.47, 8.334, 17.844], [8.037, 1.554, 12.328], [5.098, 9.585, 15.714], [7.582, 9.915, 15.031], [6.353, 7.283, 16.117]]}, "run_times": ["melt and quench of 2 cells with the learned potential PET-MAD, 64 runs (162 atoms): 2,042 to 5,028 s each on 4 vCPUs (AMD EPYC, Intel Xeon).", "r²SCAN relaxation, 128 runs (162 atoms): 118 to 1,230 s each on 16 vCPUs (AMD EPYC, Intel Xeon).", "HSE06 single point, 4 runs (162 atoms): 370 to 527 s each on 16 vCPUs (AMD EPYC)."]}